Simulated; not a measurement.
{"formula": "ZnMoTeO6", "space_group": "P2_12_12", "property": "vacancy", "of": {"defect": "O vacancy", "site": ["O", "4c", 0.2238, 0.6745, 0.1072], "charge": 0}, "method": {"name": "r²SCAN+rVV10 supercell, relaxed in a fixed cell", "program": "dft", "known_error": "In 25 pure metals the vacancy's energy was 0.3 eV from the measured one on average and up to 1.1 eV off, and O's in twelve oxides 0.8 eV and up to 1.9; no alloy or metallic compound was checked, and of magnetic compounds only two oxides, whose O vacancies were 0.3 and 0.9 eV too high."}, "notes": ["It is in a supercell of 72 atoms that repeats every 10.3 Å.", "In the compound the chemical potential of O is at most its element's, and wherever it is lower, the vacancy costs less by as much.", "Only the neutral defect was calculated, though in a crystal with a gap a charged one may cost less.", "An element's sites are numbered in the order in which the structure lists them.", "The values leave out spin–orbit coupling.", "The remaining notes are on the crystal's structure and ground state.", "In a wide-gap oxide of Ti, V, Nb, Ta, Mo or W, the gap in r²SCAN+rVV10 is typically 0 to 15% below the measured edge of absorption, by our tests."], "values": {"formation_energy_with_its_atom_put_in_its_element_eV": 3.64, "the_same_with_no_atom_moved_eV": 4.22, "element_as": "O₂ molecules", "change_of_net_moment_muB": 0.0}, "structure": {"cell": {"a": 5.019, "b": 5.241, "c": 8.812}, "sites": [["Zn", "2a", 0, 0, 0.0237], ["Mo", "2b", 0, 0.5, 0.6892], ["Te", "2b", 0, 0.5, 0.2478], ["O", "4c", 0.1523, 0.2845, 0.5721], ["O", "4c", 0.2238, 0.6745, 0.1072], ["O", "4c", 0.2367, 0.1772, 0.2068]], "relaxed_in": "r²SCAN+rVV10", "starting_structure": "a measured one from the Crystallography Open Database"}, "ground_state": {"method": "r²SCAN+rVV10", "program": "dft", "energy_above_hull_meV_per_atom": 13, "magnetic_order": "none"}, "notes_on_the_results": {"notes": ["Of the sites that DFT relaxed, the cheapest is O2.", "Relaxing moves the nearest atoms: 1 Te by 0.29 Å inwards; 2 Zn by 0.05 to 0.32 Å outwards.", "The crystal's gap in r²SCAN+rVV10 is 3.26 eV, and the vacancy leaves 2.0 electrons in it, about 1.6 eV above the valence band.", "A learned potential (PET-OMat) gave DFT its first guesses. It also pushed the atoms around this vacancy to look for other minima, and the lowest that it reached in that way led DFT to a higher form. From the undistorted crystal, DFT reached the same energy. Also relaxed: O3 from the undistorted crystal, 0.47 eV higher (its largest move is O's 0.48 Å, its shortest new contact is Mo–Te at 3.06 Å and its highest filled level lies about 1.0 eV above the valence band); O1 from the undistorted crystal, 1.21 eV higher (its largest move is O's 0.42 Å and its highest filled level lies about 2.0 eV above the valence band); O1 from its first guess, 1.37 eV higher (its largest move is O's 1.20 Å, its shortest new contact is Mo–O at 2.07 Å and its highest filled level lies about 3.2 eV above the valence band); O2 from a pushed guess, 1.37 eV higher."]}, "run_times": {"this_property": ["The learned potential PET-OMat, relaxations of a supercell with a vacancy (71 atoms, 3 defect positions): 3.3 min on 16 vCPUs (AMD EPYC).", "r²SCAN+rVV10 relaxation in a fixed cell, 14 runs (9 k-points): from 40 s (71 atoms, 8 steps) to 3.8 min (71 atoms, spin-polarised, 10 steps) on 16 vCPUs, summing to 20 min.", "r²SCAN+rVV10 single point, 22 runs (71 atoms): from 20 s (16 k-points) to 2.2 min (9 k-points, spin-polarised) on 16 vCPUs, summing to 21 min.", "r²SCAN+rVV10 single point, 2 runs (18 atoms): 8 s (36 k-points) and 9 s (64 k-points) on 4 vCPUs (AMD EPYC).", "Together these used 12 vCPU-hours.", "Its runs, timed or not, include those on the perfect crystal, but not any shared ones behind its element's energy."]}}